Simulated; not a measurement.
{"kind": "a ferroelectric domain wall in a random alloy", "material": "Al₀.₉₂₆Ca₀.₀₃₇Si₀.₀₃₇N", "phase": "wurtzite (P6₃mc), whose non-polar parent has flat hexagonal layers. That phase is assumed, and needn't be the stable one, nor switch in practice", "condition": "on its own relaxed lattice", "wall": "180° wall on (10-10), the zigzag inversion boundary IDB*", "method": "Plane-wave PAW DFT at 0 K, with no applied field and no zero-point energy, in the DFT code, whose builds are named with the runs below. The main method is r²SCAN+rVV10, on whose forces the structures were relaxed. The periodic cell has 216 sites and two walls, and is 24 Å long. It holds one random arrangement (number 1), with the guests spread evenly over the planes, and its lattice is the single domain's, relaxed in the host's shape. The wall's energy is the mean of four walls, from two cells in which the domains have changed places, so that the alloy's local preference for either domain cancels. One wall was then put at four places, 2.7 Å apart, which climbing elastic bands join, with the wall held flat, so that all the rows of atoms in one plane reverse together. A wall that moves row by row meets lower barriers. The learned potential PET-MAD proposed starts and steps. It relaxed 6 shaken copies of each single domain, 11 of each place of the wall and several starting paths for each band, and DFT tried the lowest. A copy of a single domain in which a row had reversed wasn't counted, though in a rich alloy one can be lower. The values in r²SCAN, PBEsol, LDA and HSE06 are single points on the main method's structures, stretched as each one's lattice of the pure host is, which tend to agree better than separate relaxations would. In a rich alloy the pure host's stretch leaves the other methods under stress. The DFT code's energies are on a shifted 2×2×1 k-mesh, at a cutoff of 540 eV (510 in HSE06). Its search for lower electronic states was on for each of those points, which were closed shells, without spin.", "numerical_checks": "One arrangement in a small cell is only a sample. Along one series of AlScN the wall's energy strayed from a smooth trend by up to about 20%. Barriers hold only for the cell that is named, since in AlN eight lone defects' effects on one changed by 100% of their mean size, on average, in a cell of twice the area.", "series": ["The 180° wall on (10-10), the zigzag inversion boundary IDB*, in AlN alloyed with Ca and Si in the ratio 1:1, in arrangement 1, changing the share of its Al that is replaced", "The 180° wall on (10-10), the zigzag inversion boundary IDB*, in AlN with about 8% of its Al replaced, in arrangement 1, changing the guests"], "lab_check": "No measured barrier or binding energy was found, nor any directly measured wall energy, so those are unchecked. The main method met five of six marks on walls' structure and gap, which were set beforehand. At GaN's (10-10) wall one domain's Ga layers lie 7.5 pm along c from the other's N layers, against a measured 8 ± 1 (7% less), and the wall expands by 4.7 pm, against 0 ± 4, which is the miss (1.7% of the planes' spacing; Labat et al., doi:10.1021/acsnano.5b03857). That plane is lower than (11-20), as is seen. The gap there is unchanged within 0.4%, where luminescence suggests a fall of 0.55% (arXiv:1607.04036). That met its mark only barely, so small changes of a gap shouldn't be trusted. In GaN with 31% Sc, the steps between facing columns are 2% larger for the metals, and 15% smaller for N, than those imaged in a film that its authors modelled at that share (arXiv:2312.08645).", "wall_energy_mJ_per_m2": {"r²SCAN+rVV10": 233, "r²SCAN": 221, "PBEsol": 228, "LDA": 241, "HSE06": 224}, "mean_barrier_of_the_three_steps_in_both_directions_mJ_per_m2": {"r²SCAN+rVV10": 541, "r²SCAN": 541, "PBEsol": 496, "LDA": 520, "HSE06": 538}, "agreement": "The methods agree on the sign of the wall's energy, and span 8% of the largest value. The methods agree on the sign of the mean barrier to one step of the wall, and span 8% of the largest value.", "frame": "The wall lies in the xy plane, with the domain A above it and B below, and a step moves it upwards, so that B grows. From the non-polar parent, A's cations are shifted against its anions towards +x, and B's towards −x, and at a 90° wall both towards +z as well. A row is a line of atoms along x.", "steps": [{"band": 1, "cations_in_the_rows_that_reverse": {"Al": 12}, "barrier_upwards_and_downwards_eV": {"r²SCAN+rVV10": [2.879, 3.099], "r²SCAN": [2.88, 3.097], "PBEsol": [2.666, 2.862], "LDA": [2.766, 2.968], "HSE06": [2.852, 3.064]}}, {"band": 2, "cations_in_the_rows_that_reverse": {"Al": 11, "Si": 1}, "barrier_upwards_and_downwards_eV": {"r²SCAN+rVV10": [3.514, 3.195], "r²SCAN": [3.51, 3.198], "PBEsol": [3.237, 2.945], "LDA": [3.349, 3.048], "HSE06": [3.483, 3.171]}}, {"band": 3, "cations_in_the_rows_that_reverse": {"Al": 11, "Ca": 1}, "barrier_upwards_and_downwards_eV": {"r²SCAN+rVV10": [2.891, 3.379], "r²SCAN": [2.916, 3.392], "PBEsol": [2.643, 3.102], "LDA": [2.7, 3.176], "HSE06": [2.883, 3.36]}}], "in_r²SCAN+rVV10": {"lattice_Å": {"a": 3.123, "c": 4.99}, "shift_between_the_domains_as_a_share_of_the_pure_host's": 0.999, "wall's_area_in_the_cell_Å2": 93.5, "pure_host's_wall_energy_mJ_per_m2": 257, "bonds_and_charges": {"about": "An ion's neighbours are the counter-ions within 1.27 times the mean of its three shortest bonds.", "in_a_single_domain": {"Al": {"ions_by_number_of_neighbours": {"4": 100}, "shortest_mean_longest_bond_Å": [1.814, 1.894, 1.982], "least_and_most_Bader_charge": [2.49, 2.5]}, "N": {"least_and_most_Bader_charge": [-2.51, -2.4]}, "Ca": {"ions_by_number_of_neighbours": {"4": 4}, "shortest_mean_longest_bond_Å": [2.179, 2.208, 2.247], "least_and_most_Bader_charge": [1.41, 1.42]}, "Si": {"ions_by_number_of_neighbours": {"4": 4}, "shortest_mean_longest_bond_Å": [1.724, 1.78, 1.81], "least_and_most_Bader_charge": [3.14, 3.15]}}, "within_2.9_Å_of_the_walls": {"Al": {"ions_by_number_of_neighbours": {"4": 45}, "shortest_mean_longest_bond_Å": [1.811, 1.889, 2.033], "least_and_most_Bader_charge": [2.49, 2.51]}, "N": {"least_and_most_Bader_charge": [-2.51, -2.4]}, "Ca": {"ions_by_number_of_neighbours": {"4": 1}, "shortest_mean_longest_bond_Å": [2.174, 2.221, 2.339], "least_and_most_Bader_charge": [1.41, 1.41]}, "Si": {"ions_by_number_of_neighbours": {"4": 2}, "shortest_mean_longest_bond_Å": [1.764, 1.774, 1.789], "least_and_most_Bader_charge": [3.15, 3.16]}}}}, "gap_on_the_k-mesh,_which_misses_Γ,_in_a_single_domain_and_with_the_walls_eV": {"r²SCAN+rVV10": [4.71, 4.62], "HSE06": [5.53, 5.45]}, "structure_in_r²SCAN+rVV10": {"about": "The atoms within 2.9 Å of the plane where the domains were joined, in Å.", "cell": [[9.979, 0.0, 0.0], [0.0, 9.369, 0.0], [0.038, 1.58, 24.4]], "atoms": ["Al -0.364 6.238 -1.771", "N 2.729 6.244 -1.789", "Al -0.362 -0.001 -1.774", "N 2.733 0.009 -1.838", "Al -0.367 3.119 -1.786", "N 2.736 3.104 -1.812", "Al 4.641 6.195 -1.768", "N 7.741 6.243 -1.774", "Al 4.645 0.037 -1.790", "N 7.744 -0.004 -1.786", "Al 4.636 3.119 -1.804", "N 7.718 3.114 -1.842", "Al 2.168 7.823 -0.954", "N 0.257 7.805 -0.917", "Al 2.159 1.547 -0.950", "N 0.248 1.564 -0.914", "Al 2.150 4.672 -0.942", "N 0.231 4.672 -0.925", "Al 7.125 7.805 -0.948", "N 5.195 7.809 -0.940", "Al 7.112 1.566 -0.973", "N 5.186 1.581 -0.895", "Al 7.118 4.667 -0.963", "N 5.194 4.646 -0.882", "Al 0.304 7.817 0.956", "N 2.276 7.905 0.994", "Al 0.302 1.550 0.954", "N 2.274 1.471 0.988", "Al 0.315 4.674 0.950", "N 2.244 4.666 0.948", "Al 5.307 7.790 0.935", "N 7.224 7.809 0.949", "Al 5.330 1.580 0.949", "N 7.244 1.580 0.894", "Al 5.339 4.663 0.971", "N 7.264 4.644 0.902", "Si 2.851 9.376 1.793", "N -0.272 9.370 1.817", "Al 2.845 3.118 1.832", "N -0.253 3.107 1.821", "Al 2.845 6.232 1.804", "N -0.243 6.248 1.813", "Al 7.807 9.403 1.770", "N 4.615 9.374 1.778", "Al 7.822 3.111 1.814", "N 4.731 3.103 1.841", "Al 7.814 6.202 1.777", "N 4.708 6.241 1.780"]}, "run_times": ["r²SCAN+rVV10 relaxation of the unit cell, with starts or steps proposed by the learned potential PET-MAD, and its Berry phases (4 atoms): 26 s on 8 vCPUs (AMD EPYC).", "r²SCAN+rVV10 relaxations and elastic bands of a clean wall in the DFT code, with starts or steps proposed by the learned potential PET-MAD (36 atoms): 259 s on 8 vCPUs (AMD EPYC).", "r²SCAN+rVV10 single points, with a search for lower electronic states (36 atoms): 39 s on 8 vCPUs (AMD EPYC).", "r²SCAN+rVV10 relaxations of the alloy's two single domains, in the DFT code, with starts or steps proposed by the learned potential PET-MAD (216 atoms): 453 s on 16 vCPUs (AMD EPYC 9755).", "r²SCAN+rVV10 relaxations of the alloy with the wall at one place, in the DFT code, with starts or steps proposed by the learned potential PET-MAD, 5 runs (216 atoms): 138 to 262 s each on 16 vCPUs (AMD EPYC, Intel Xeon).", "r²SCAN+rVV10 elastic bands of one step of the wall, in the DFT code, with starts or steps proposed by the learned potential PET-MAD, 3 runs (216 atoms): 970 to 1,848 s each on 16 vCPUs (AMD EPYC).", "r²SCAN+rVV10 single points, with a search for lower electronic states (216 atoms): 483 s on 16 vCPUs (Intel Xeon).", "r²SCAN relaxation of the unit cell, with starts or steps proposed by the learned potential PET-MAD, and its Berry phases (4 atoms): 22 s on 8 vCPUs (AMD EPYC).", "r²SCAN single points, with a search for lower electronic states (216 atoms): 387 s on 16 vCPUs (Intel Xeon).", "PBEsol relaxation of the unit cell, with starts or steps proposed by the learned potential PET-MAD, and its Berry phases (4 atoms): 20 s on 8 vCPUs (AMD EPYC).", "PBEsol single points, with a search for lower electronic states (216 atoms): 259 s on 16 vCPUs (Intel Xeon).", "LDA relaxation of the unit cell, with starts or steps proposed by the learned potential PET-MAD, and its Berry phases (4 atoms): 17 s on 8 vCPUs (AMD EPYC).", "LDA single points, with a search for lower electronic states (216 atoms): 315 s on 16 vCPUs (AMD EPYC).", "HSE06 relaxation of the unit cell, with starts or steps proposed by the learned potential PET-MAD (4 atoms): 19 s on 8 vCPUs (AMD EPYC).", "HSE06 single points, with a search for lower electronic states (216 atoms): 4,824 s on 16 vCPUs (AMD EPYC)."]}